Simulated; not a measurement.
{"subject": "Diffusion of one Hf adatom on monolayer 1T-PtS₂", "series": ["Adatoms on monolayer 1T-PtS₂, in which the adatom changes", "Hf adatoms on free-standing monolayers, in which the monolayer changes"], "substrate": "The cell has Pt₁₆S₃₂ and one adatom, in 14.09 × 14.09 Å at 60°, and is 18.0 Å high. The sheet is free-standing, with no atom held, and its unstrained r²SCAN+rVV10 lattice constant is 3.523 Å. The clean slab was relaxed in each semilocal method, also from one random shake, which found nothing lower by over 0.02 eV.", "method": {"r²SCAN+rVV10": "Plane-wave PAW in the DFT code, with a cutoff of 570 eV (the middle of a smooth one), 2 × 2 k-points centred on Γ, Gaussian smearing of 0.01 eV extrapolated to zero, and a dipole correction. Spin is collinear, with a free moment. Each site and saddle is converged to 0.03 eV/Å on DFT's own forces, and each saddle's DFT curvature along its path is negative or nearly zero, unless a doubt says otherwise. Forces had an SCF tolerance of 1e-6 eV an atom, which is looser than the default. Each energy had the default, and the program's search for lower electronic states.", "rev-vdW-DF2": "Converged in the same way at its own lattice constant (+0.8%), with a cutoff of 420 eV. Its points began at r²SCAN+rVV10's, and it had no search of its own for other sites or paths.", "PBEsol": "Converged in the same way at its own lattice constant (+0.3%), with a cutoff of 420 eV. Its points began at r²SCAN+rVV10's, and it had no search of its own for other sites or paths.", "HSE06+D3(BJ)": "Single points on r²SCAN+rVV10's structures, at 420 eV, with the search for lower electronic states. D3 has its published weights, under which its coefficients can jump along a path, so the barriers are HSE06's without it. Only each route's highest saddle was repeated.", "search": "The learned potential PET-MAD-S v1.6.0, corrected to this case's 37 r²SCAN+rVV10 points, proposed the structures. From 8 unlike places it found 7 sites and traced 49 paths between sites. Exchange with the surface's atoms isn't covered. Every energy here is DFT's, but which sites a saddle joins, and the stability of each point in other directions, rest on that corrected potential.", "left_out": "The energies have no zero-point or thermal part, and no spin–orbit coupling. The cell is neutral, and the surface has no defects but those named."}, "known_errors": ["Against 87 measured barriers on flat faces, mostly of metals, r²SCAN+rVV10's median error is 26% (0.08 eV), more often too high than too low, which misses our mark of 20%. Between cases that share an adatom or a substrate and differ by over 0.1 eV, it has the right order in 169 of 186 pairs, with a mean error of 47% of the mean difference. The measurements have errors too, and those of different laboratories sometimes differ severalfold. Only 9 of them aren't on metals (Ge(001), Si(001), TiO2(110), graphene), and there the median error is 31% (0.09 eV), or 26% in PBEsol.", "Against 26 measured adsorption energies of metal atoms, nearly all on metals, r²SCAN+rVV10's median error is 26% (0.53 eV; always guessing the measured median gives 15%), and it binds too strongly in 21. That misses our mark of 10%.", "A harder search from other starts, begun on another potential, was made for 10 random cases of this sort. It changed 1 of 8 barriers by over 0.03 eV (+0.03 eV), and 1 more had a value in only one of the searches. Rearranged structures are only met by chance, and it met one over 0.1 eV below the usual search's lowest in none of those cases. In one its lowest site was 0.4 eV (15%) higher.", "In 5 random cases on sheets, a wider cell changed barriers by a mean of 0.01 eV (2% of their mean size) and at most 0.02 eV, and adsorption energies by a mean of 0.03 eV (1% of their mean size) and at most 0.08 eV. In 1 case the larger cell gave no barrier."], "meanings": "An adsorption energy is from the clean slab and the free atom, and is negative where the atom binds. A barrier for hopping is the highest saddle on the lowest route that was found from the adatom's lowest site to a copy of it, less that site's energy. A structure counts as rearranged, and not as a site, if an atom of the slab has left its place, or if the adatom lies over 2 Å below where it would touch the slab from above (by covalent radii).", "doubts": ["Some of these results are doubtful; see the notes after them."], "energies_eV": {"adsorption energy": {"r²SCAN+rVV10": -5.955, "rev-vdW-DF2": -5.786, "PBEsol": -6.272, "HSE06+D3(BJ)": -6.129}, "adsorption energy in the rearranged structure": {"r²SCAN+rVV10": -8.407}}, "not_found": ["r²SCAN+rVV10 has no barrier for hopping in the easiest direction, as its search ended at its limit of paths or time with no route for that."], "agreement_between_methods": ["The adsorption energy spans 0.486 eV among these 4 methods, or 8% of their mean size.", "They agree on the sign of each energy that more than one of them gives."], "sites_and_saddles_in_r²SCAN+rVV10": {"lowest site": {"nearest_neighbours_A": "1 S at 2.42, 2 S at 2.47, 1 S at 2.54, 2 Pt at 2.67, 1 Pt at 2.70", "height_over_the_clean_slab's_outermost_atom_A": 0.38, "most_displaced_atom_of_the_slab": "S, by 0.91 Å, with its neighbours 2 Pt at 2.43, 1 Hf at 2.47 Å", "adatom's_Bader_charge_e": 2.04, "adatom's_Hirshfeld_moment_muB": 0.0, "highest_filled_and_lowest_empty_level_at_the_sampled_k_points_from_the_vacuum_eV": {"r²SCAN+rVV10": [-5.23, -4.63], "HSE06+D3(BJ)": [-5.52, -4.36]}, "atoms_around_the_adatom_A": "Hf 0.00 0.00 0.00; S 2.06 -1.19 -0.47; S -0.60 2.39 0.22; S -2.37 -0.68 0.22; S -0.14 0.08 -2.53; Pt 0.12 -2.10 -1.64; Pt 1.88 0.95 -1.64; Pt -2.04 1.18 -1.31; S 0.12 -4.10 -0.47; S 3.61 1.95 -0.47"}, "other site 1": {"energy_over_the_lowest_site_eV": 0.115, "nearest_neighbours_A": "1 S at 2.40, 1 S at 2.49, 1 S at 2.51, 1 S at 2.54, 1 Pt at 2.54, 1 Pt at 2.63, 1 Pt at 2.85", "height_over_the_clean_slab's_outermost_atom_A": 0.39, "most_displaced_atom_of_the_slab": "S, by 1.00 Å, with its neighbours 1 Pt at 2.39, 1 Hf at 2.40, 1 Pt at 2.44 Å", "adatom's_Bader_charge_e": 2.04, "adatom's_Hirshfeld_moment_muB": 0.0, "highest_filled_and_lowest_empty_level_at_the_sampled_k_points_from_the_vacuum_eV": {"r²SCAN+rVV10": [-5.16, -4.63]}, "atoms_around_the_adatom_A": "Hf 0.00 0.00 0.00; S 2.29 -0.72 0.12; S -0.88 2.32 0.16; S -2.25 -1.08 -0.24; S -0.21 0.09 -2.53; Pt 1.78 1.05 -1.48; Pt -0.41 -2.06 -1.58; Pt -2.20 1.08 -1.46; S 3.47 2.11 -0.37; S -0.39 -4.08 -0.44"}, "rearranged structure": {"energy_over_the_lowest_site_eV": -2.452, "place": "beneath the surface", "nearest_neighbours_A": "2 S at 2.43, 1 S at 2.51, 1 Pt at 2.51, 1 S at 2.57", "height_over_the_clean_slab's_outermost_atom_A": -0.92, "most_displaced_atom_of_the_slab": "Pt, by 2.07 Å, with its neighbours 2 S at 2.24, 1 Hf at 2.51 Å", "adatom's_Bader_charge_e": 2.16, "adatom's_Hirshfeld_moment_muB": 0.0, "highest_filled_and_lowest_empty_level_at_the_sampled_k_points_from_the_vacuum_eV": {"r²SCAN+rVV10": [-5.98, -4.86]}, "atoms_around_the_adatom_A": "Hf 0.00 0.00 0.00; S 1.99 0.77 1.17; S -1.99 0.77 1.17; S 0.00 1.92 -1.61; Pt 0.00 -1.11 -2.25; S 0.00 -2.39 0.94; S 2.17 -1.54 -1.90; S -2.18 -1.54 -1.90; Pt 1.77 2.76 -0.22; Pt -1.77 2.76 -0.22; Pt 3.55 -0.31 -0.33; Pt -3.55 -0.31 -0.33; Pt -1.80 -3.37 -0.36; Pt 1.80 -3.37 -0.36; S 0.00 3.78 1.03"}}, "clean_surface": {"band_edges_on_a_Γ_centred_3x3_mesh_from_the_vacuum_eV": {"r²SCAN+rVV10": [-6.68, -4.6], "HSE06+D3(BJ)": [-7.04, -4.33]}, "the_same_at_the_k_points_of_the_adatom's_runs,_which_can_miss_the_edges": {"r²SCAN+rVV10": [-6.68, -4.6], "HSE06+D3(BJ)": [-7.08, -4.33]}}, "free_atom": {"moment_muB": {"r²SCAN+rVV10": 2.0, "rev-vdW-DF2": 2.0, "PBEsol": 2.0, "HSE06+D3(BJ)": 2.0}}, "notes_on_the_results": {"doubts": ["The search in r²SCAN+rVV10 stopped at its limit of paths or time, with rival routes untraced, so a barrier may be too high.", "The search met a structure in which the atom has gone beneath the surface, or displaced or reacted with its atoms, and which is 2.45 eV lower in r²SCAN+rVV10. So any barriers are those of a metastable adatom, and the barrier to that structure, which wasn't calculated, may be lower."]}, "run_times": ["r²SCAN+rVV10 scan of a sheet's lattice constant in the DFT code (3 atoms): 19 s on 8 vCPUs (AMD EPYC).", "r²SCAN+rVV10 relaxation of a clean slab (48 atoms): 124 s on 16 vCPUs (AMD EPYC).", "search for sites and paths on the learned potential PET-MAD-S v1.6.0 (49 atoms): 432 s on 8 vCPUs (Intel Xeon).", "r²SCAN+rVV10 single points that steer the search in the DFT code, 4 runs (49 atoms): 18 to 26 s each on one H100.", "search for sites and paths on the learned potential PET-MAD-S v1.6.0, corrected to the DFT points so far, 2 runs (49 atoms): 4,093 to 8,216 s each on 8 vCPUs (Intel Xeon).", "r²SCAN+rVV10 points that settle a minimum, and its search for lower states, in the DFT code, 4 runs (49 atoms): 40 to 71 s each on one H100.", "r²SCAN+rVV10 points that settle a saddle, and its search for lower states, in the DFT code (49 atoms): 376 s on one H100.", "search for sites and paths on the learned potential PET-MAD-S v1.6.0, corrected to the DFT points so far, 2 runs (49 atoms): 16,656 to 20,725 s each on 16 vCPUs (AMD EPYC, Intel Xeon).", "r²SCAN+rVV10 single point of a clean slab, with the search for lower states, in the DFT code (48 atoms): 245 s on 16 vCPUs (AMD EPYC 9755).", "r²SCAN+rVV10 states of a free atom in the DFT code (1 atoms): 61 s on 8 vCPUs (AMD EPYC).", "r²SCAN+rVV10 single point of a clean slab, for its band edges, in the DFT code (48 atoms): 8 s on one H100.", "rev-vdW-DF2 scan of a sheet's lattice constant in the DFT code (3 atoms): 51 s on 8 vCPUs (Intel Xeon).", "rev-vdW-DF2 relaxation of a clean slab, 2 runs (48 atoms): 15 to 245 s each on 16 vCPUs (Intel Xeon).", "rev-vdW-DF2 single point of a clean slab, with the search for lower states, in the DFT code (48 atoms): 75 s on 16 vCPUs (AMD EPYC 9755).", "rev-vdW-DF2 states of a free atom in the DFT code (1 atoms): 70 s on 8 vCPUs (Intel Xeon).", "rev-vdW-DF2 points that settle a minimum, and its search for lower states, in the DFT code (49 atoms): 29 s on one H100.", "PBEsol scan of a sheet's lattice constant in the DFT code (3 atoms): 34 s on 8 vCPUs (Intel Xeon).", "PBEsol relaxation of a clean slab, 2 runs (48 atoms): 13 to 53 s each on 16 vCPUs (AMD EPYC, Intel Xeon).", "PBEsol single point of a clean slab, with the search for lower states, in the DFT code (48 atoms): 61 s on 16 vCPUs (AMD EPYC 9755).", "PBEsol states of a free atom in the DFT code (1 atoms): 22 s on 8 vCPUs (AMD EPYC).", "PBEsol points that settle a minimum, and its search for lower states, in the DFT code (49 atoms): 31 s on one H100.", "HSE06+D3(BJ) single point of a clean slab, with the search for lower states, in the DFT code (48 atoms): 33 s on one H100.", "HSE06+D3(BJ) states of a free atom in the DFT code (1 atoms): 47 s on 8 vCPUs (AMD EPYC 9755).", "HSE06+D3(BJ) single point of a clean slab, for its band edges, in the DFT code (48 atoms): 9 s on one H100.", "HSE06+D3(BJ) single points, with the search for lower states, in the DFT code (49 atoms): 25 s on one H100."]}